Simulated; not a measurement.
{"formula": "LuPd3", "space_group": "Pm-3m", "property": "relaxed structure and ground state", "method": {"name": "PBE", "program": "VASP 6.6.1", "in_general": "The crystal is relaxed with density functional theory in VASP, a plane-wave PAW code, using PBE, a GGA functional, with spin. DFT starts from a learned potential's guess (PET-MAD or PET-OMat) where that lies near the starting structure, and from the starting structure too where the guess goes far. A few collinear magnetic orders are tried wherever a moment survives, and the relaxation keeps the starting symmetry unless such an order lowers it. All this is at 0 K, for perfectly ordered crystals, without zero-point energy, spin–orbit coupling, a Hubbard U or long-range dispersion forces. VASP gives the energies, forces and stresses, and our own optimiser moves the atoms and the cell, with the stress corrected for the finite cutoff."}, "structure": {"cell": {"a": 4.091}, "sites": [["Lu", "1a", 0, 0, 0], ["Pd", "3c", 0, 0.5, 0.5]], "relaxed_in": "PBE", "starting_structure": "a measured one from the Crystallography Open Database", "before_relaxation": {"space_group": "Pm-3m", "cell": {"a": 4.029}, "sites": [["Lu", "1a", 0, 0, 0], ["Pd", "3c", 0, 0.5, 0.5]]}}, "values": {"volume_Å3_per_atom": 17.12, "density_g_per_cm3": 11.98, "formation_energy_eV_per_atom": -0.873, "band_gap_eV": 0.0, "magnetic_order": "none"}, "measured": ["Measured at an unlisted temperature: a = 4.029 Å (Erdmann and Keller, Journal of Solid State Chemistry 7, 40, 1973; COD 1523562). The relaxed volume is 4.7% larger."], "notes_on_the_results": {"notes": ["Relaxed LuPd₃: space group Pm-3m, 4 atoms in the primitive cell, 17.12 Å³ per atom, 11.98 g/cm³", "Neighbours: Lu has 12 Pd at 2.89 Å [cuboctahedron]. Pd has 4 Lu at 2.89 Å and 8 Pd at 2.89 Å [cuboctahedron].", "Formation energy: −0.873 eV per atom, from hcp Lu (space group P6_3/mmc) and fcc Pd (space group Fm-3m, ferromagnetic in PBE, unlike the real metal).", "Magnetism: no moments. No lower state came from starting with parallel spins.", "Band gap (PBE): none, so it is a metal. The density of states at the Fermi level, averaged over about 0.1 eV, is 0.60 per eV per atom."]}, "run_times": {"this_calculation": ["VASP, PBE single point, 3 runs (4 atoms, light settings): from 12 s (500 k-points) to 25 s (500 k-points, spin-polarised) on 16 vCPUs, summing to 59 s.", "The learned potential PET-OMat, finite-difference Hessian to precondition DFT's relaxation, 2 runs (4 atoms): 9 to 10 s each on 4 vCPUs (AMD EPYC).", "VASP, PBE relaxation, 2 runs (4 atoms, 2 steps): 29 s (500 k-points) and 47 s (1,458 k-points) on 16 vCPUs.", "VASP, PBE single point with band energies (4 atoms, 686 k-points, bands at 78 k-points): 34 s on 16 vCPUs (AMD EPYC).", "Together these used 46 vCPU-minutes."]}}